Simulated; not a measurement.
{"formula": "Sr3Sc2O6", "space_group": "I4/mmm", "property": "point defect", "of": {"defect": "interstitial Sc"}, "method": {"name": "DD-RSH-CAM supercell at one k-point, with the atoms held where r²SCAN left them after a search in PBEsol, and corrected for its size", "program": "VASP 6.6.1, with our DFT code for the band gap and the permittivities, and pydefect 0.10.1 for the correction"}, "notes": ["Charges from +3 to +1 were calculated, in a supercell of 99 atoms whose images lie 12.2 Å apart. There, at one mean-value k-point, away from Γ, VASP relaxed eight defect structures with PBEsol, and then, with r²SCAN, the best at each charge that the defect held. A relaxation stops, often at its first step in the second functional, once it is predicted to gain under 4 meV more in the first or 8 meV in the second, and that gain is counted. One that runs out of steps may have up to 50 meV left. The size correction (after Kumagai and Oba) uses a static permittivity of 14 to 30 by axis.", "VASP then ran DD-RSH-CAM on four of the defect's structures and on the perfect cell, with the atoms held. Those are the states that were stable in r²SCAN or might become so, with any other spin that lay lowest in PBEsol but that neither of the two could hold, and the hybrid hasn't tested any other charge. The valence-band top is the perfect cell's highest level, moved by r²SCAN's step from its k-point to the true top, and the gap of 5.5 eV is DD-RSH-CAM's by our DFT code. DD-RSH-CAM's share of exact exchange falls from 100% at short range to 27% at long range, which is the inverse of the crystal's electronic permittivity, and is half way between at 0.3 Å.", "Where Sc has a partly filled d or f shell, its levels are less sure, since its structures and spins come from semilocal functionals, and a hybrid too can misplace such a shell.", "Each charge's spin was chosen at a k-point that splits degenerate levels, and in PBEsol unless another came close there, so a higher one may be the true one. Only its likeliest places were calculated, so a lower one may have been missed. Only the nearest neighbours are listed, so longer bonds may be left out.", "In our tests on nine oxides of Zn, Cd or main-group metals, DD-RSH-CAM's gap was always wider than the measured one, by 0.7 eV on average. So this gap may be too wide, and levels may lie nearer one edge or both than is given.", "The remaining notes are on the crystal's structure and ground state.", "The gap in r²SCAN is typically 20 to 30% too narrow, by our tests."], "caution": "Some of these results are doubtful; see the notes after them.", "structure": {"cell": {"a": 4.056, "c": 20.066}, "sites": [["Sr", "2a", 0, 0, 0], ["Sr", "4e", 0, 0, 0.1811], ["Sc", "4e", 0, 0, 0.3986], ["O", "4e", 0, 0, 0.3013], ["O", "8g", 0, 0.5, 0.0826]], "relaxed_in": "r²SCAN", "starting_structure": "a calculated one, made by putting other elements into a structure from the Materials Project or the Crystallography Open Database and relaxing it with the learned potential PET-OMat"}, "values": {"host_band_gap_eV": 5.51, "stable_charges": null, "transition_levels": [{"charges": "+3/+2", "above_valence_band_eV": 3.97, "below_conduction_band_eV": 1.55}, {"charges": "+2/+1", "above_valence_band_eV": null, "below_conduction_band_eV": null}, {"charges": "+1/0", "above_valence_band_eV": null, "below_conduction_band_eV": null}]}, "ground_state": {"method": "r²SCAN", "program": "our DFT code", "energy_above_hull_meV_per_atom": 35, "magnetic_order": "none"}, "notes_on_the_results": {"notes": ["As the Fermi level rises through the gap, the defect's charge seems to go from +3 to +2, then +1, then 0. (+3/+2) lies 3.97 eV above the valence-band top and 1.55 eV below the conduction-band bottom. (+2/+1) isn't settled: at a charge of +1, a further electron may well be held like the one before it, but this method can't show by how much. (+1/0) isn't settled: at a charge of +1, a further electron may well be held like the one before it, but this method can't show by how much. It isn't known whether the defect can turn negative.", "Counting from the valence-band top, the study from r²SCAN's energies, in HSE06's gap of 4.0 eV, has (+3/+2) at 2.84 eV; (+2/+1) not settled; (+1/0) not settled. That puts (+3/+2) 1.21 eV below HSE06's conduction-band bottom. That study's energy at a charge of +2 isn't plain r²SCAN's, whose self-interaction tends to spread a carrier. The trapped electron's energy is taken from its orbital, as calculated in the same structure without that carrier. Not all of that study's levels are settled.", "At a charge of +3, it has 4 O at 1.98 Å. At a charge of +2, with one unpaired electron and 56% of the atoms' spin on two Sc, it has 5 O at 2.00 to 2.20 Å, and one O atom has moved 0.9 Å towards it.", "With self-interaction taken out, the study in r²SCAN traps an electron 1.21 eV from the conduction-band bottom, at a charge of +2. Methods can differ by half an eV or more on such a carrier, even on one structure.", "These further numbers aren't settled. By DD-RSH-CAM's own states, at +3, +2 and +1, (+2/+1) lies 1.35 eV inside the conduction band."], "on_the_method": {"known_error": "This sort of defect wasn't checked systematically, but donors' levels deeper than 0.1 eV were 0.4 eV from measured ones on average, and anion vacancies' 0.2 eV."}}, "run_times": {"this_property": ["Our DFT code, r²SCAN DFPT permittivity and Born charges with their ground state (11 atoms, 64 k-points, further k-points of its own for the field's response): 16 s on 4 vCPUs (AMD EPYC).", "Our DFT code, RPA@r²SCAN dielectric matrix at one q-point with its ground state (11 atoms, 9 k-points, 689 empty bands, 150 eV screening cutoff): 10 s on 16 vCPUs (AMD EPYC).", "Our DFT code, DD-RSH-CAM single point (11 atoms, 49 k-points): 17 s on 16 vCPUs (AMD EPYC).", "Our DFT code, DD-RSH-CAM's screened stand-in single point with band energies (11 atoms, 49 k-points, bands at 2 k-points): 41 s on 16 vCPUs (AMD EPYC).", "Our DFT code, r²SCAN single point (11 atoms, 64 k-points): 7 s on 4 vCPUs (AMD EPYC).", "Our DFT code, HSE06 single point with band energies (11 atoms, 49 k-points, bands at 2 k-points): 30 s on 16 vCPUs (AMD EPYC).", "Our DFT code, r²SCAN single point with band energies (11 atoms, 147 k-points, bands at 4 k-points): 10 s on 4 vCPUs (AMD EPYC).", "Our DFT code, r²SCAN DFPT Γ-point phonons, permittivity and Born charges with their ground state (11 atoms, 64 k-points, further k-points of its own for the field's response): 15 s on 16 vCPUs (AMD EPYC).", "pydefect, finite-size charge corrections, 24 runs: 2 to 4 s each on 4 vCPUs, summing to 62 s.", "Its runs, timed or not, include those on the perfect crystal, and the semilocal search for the defect's structures."]}}